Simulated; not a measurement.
{"material": "amorphous SiO₂/largely crystalline HfO₂ with an oxide layer of Pb", "family": "dipole layers between amorphous silica and largely crystalline hafnia", "design": {"dopant": "Pb", "codopant": null, "share": 50}, "added_cations_1e14_per_cm2": {"Pb": 7.26}, "method": "Learned potentials made this structure. NEP89 quenched the two films, and PET-MAD relaxed them, and then, with every mass set to 25 u, melted the middle of the stack at 5000 K, held it at 3200 K for 4.5 ps, cooled it to 1400 K in 9 ps and then to 100 K, and relaxed it. r²SCAN at 500 eV (PAW, Γ point, dipole correction) then relaxed it for up to 12 steps, towards 0.12 eV/Å. Atoms tagged 0 stayed where the potentials put them, and those tagged 2 moved as one body. The undoped stacks' and crystalline oxides' values were calculated beforehand in the DFT code, with the same PAW files. A threshold shift is the vacuum step of a blank, which is the same stack with a layer of HfO₂, less this stack's.", "check_against_measurements": "This method missed its check: for six elements, differences between mean shifts were 0.32 V off, where 0.25 was allowed and predicting no change gives 0.44. That supports a large change's direction, and not its size. The other quantities are unchecked. No measured shift was compared for Pb.", "limits": "There is no silicon channel, gate metal or fixed charge, and the layer was put at the interface by hand. The potentials have no explicit long-range electrostatics. PET-MAD's energies favour large dipoles more than r²SCAN's do, so it probably exaggerates differences between layers. The slab's free faces can set its gap. The melt's height is fixed by an assumed volume for each oxide, which the added thickness mostly repeats.", "note": "This is one small glass. Its step scatters from glass to glass by 0.6 to 1.2 V, depending on the layer, so only the mean of many is a prediction. A state's shares are as the DFT code divides it among the atoms, and another division would give other shares.", "zero_of_the_shifts": "The blank only adds HfO₂ to HfO₂, which should shift nothing, yet its vacuum step lies 0.26 ± 0.05 V from that of the stack with no layer, for an unknown cause. So the zero of these shifts is unsure by about that much, and those from the blank were mostly more negative than the measured ones.", "threshold_shift_of_all_cells_V": {"mean": -0.876, "standard_error": 0.071, "cells": 128, "mean_from_the_stack_with_no_layer": -0.611}, "r2SCAN": {"vacuum_step_hafnia_less_silica_eV": -0.306, "slab_gap_eV": 3.527, "highest_filled_state_shares": {"O": 0.78, "Si": 0.0, "Hf": 0.04, "Pb": 0.18}, "lowest_empty_state_shares": {"O": 0.41, "Si": 0.0, "Hf": 0.2, "Pb": 0.38}, "threshold_shift_V": -0.468, "largest_force_left_eV_per_angstrom": 0.053, "dopants": {"Pb": {"effective_coordination_number": 3.7, "oxygen_bond_angstrom": 2.337, "share_of_its_oxygens_on_Si": 0.17, "share_of_its_oxygens_on_Hf": 0.83}}, "Si_O_Si_bridges": 46, "oxygens_on_one_Si": 4, "O_O_bonds": 0}, "structure_from_the_learned_potentials": {"cell_angstrom": [10.5, 10.5, 30.0], "elements": "O O O O O O Si O O O O Si O Si O O O O O O Si Si O O O Si O O Si Si O O Si O O O Si Si O O O Si O Si O Si O O O O O Si Si Si O O Si Si O Si O Si O Si O O O Si O O O Si O O O Hf O O O Hf Hf Hf O O O Hf Hf O O O O O O O O O O O Hf O O Hf O Hf O Hf O O Hf Hf O O Hf O O Hf Hf Hf O O O O O Hf Hf Hf O O O O O O Hf O O O Hf Hf O O Hf Hf O O Pb Pb O O Pb Pb O Pb O Pb Pb O O O O Pb", "tags": "1000110101101101010001000110101111010011010010111001100011011011001000101211222212112122121222211111122121122121211221122221211112122112111222121111111111111111", "positions_angstrom": [[10.138, 2.79, 11.688], [0.661, 9.747, 8.362], [6.392, 0.08, 6.098], [7.056, 6.276, 7.987], [9.114, 0.395, 11.781], [6.684, 4.287, 9.875], [3.548, 4.322, 8.609], [9.835, 8.356, 12.459], [1.014, 5.761, 5.74], [1.808, 7.683, 13.017], [5.937, 7.328, 13.021], [2.032, 4.522, 6.039], [4.048, 5.395, 12.596], [7.006, 8.912, 10.02], [0.21, 8.219, 6.244], [8.704, 1.923, 9.602], [8.786, 9.761, 7.087], [3.589, 5.17, 9.994], [6.623, 9.384, 8.512], [3.448, 2.837, 9.257], [7.683, 5.137, 8.918], [5.505, 8.35, 11.81], [4.848, 4.446, 7.64], [6.923, 8.059, 6.162], [3.56, 4.6, 5.387], [10.402, 5.816, 9.666], [6.646, 4.856, 12.514], [0.083, 6.417, 8.151], [1.43, 0.071, 9.559], [8.781, 2.547, 8.112], [6.035, 7.603, 10.407], [2.226, 3.533, 11.64], [2.985, 8.68, 13.515], [4.015, 8.797, 12.212], [0.452, 0.403, 5.984], [1.124, 1.653, 9.928], [10.4, 6.648, 6.541], [6.131, 1.59, 6.665], [0.533, 4.297, 9.739], [5.568, 5.513, 14.864], [1.228, 3.154, 5.59], [0.926, 3.075, 10.72], [7.602, 1.926, 7.224], [0.953, 1.858, 6.551], [0.569, 6.663, 10.873], [5.069, 4.354, 6.033], [8.796, 5.769, 9.929], [6.408, 9.685, 11.382], [7.467, 2.514, 11.77], [2.431, 1.623, 7.16], [10.278, 2.245, 7.605], [9.715, 9.458, 11.284], [8.85, 1.888, 11.22], [3.51, 1.493, 8.352], [5.62, 2.829, 5.713], [5.017, 1.381, 7.818], [5.519, 5.754, 13.272], [6.456, 3.714, 11.384], [8.871, 6.285, 6.055], [3.652, 4.335, 11.417], [0.772, 9.758, 10.81], [7.275, 6.494, 6.396], [3.682, 7.962, 14.818], [0.411, 7.08, 12.476], [2.263, 4.556, 7.651], [8.531, 4.134, 7.98], [8.641, 8.906, 10.158], [10.399, 9.663, 6.917], [6.222, 5.468, 5.641], [3.064, 0.186, 9.162], [10.456, 5.871, 13.406], [7.186, 9.444, 6.977], [6.095, 9.152, 18.76], [4.031, 10.28, 24.601], [7.596, 9.357, 20.817], [0.537, 5.435, 19.237], [9.267, 2.634, 22.599], [7.527, 7.84, 24.555], [7.533, 10.283, 24.604], [5.778, 3.881, 24.183], [5.739, 2.849, 20.406], [7.53, 1.223, 23.078], [9.885, 3.737, 18.513], [7.463, 1.527, 20.988], [4.028, 2.587, 24.551], [0.468, 0.251, 19.222], [4.033, 6.467, 23.078], [9.28, 0.103, 22.79], [0.411, 9.305, 20.762], [4.027, 5.03, 24.609], [9.514, 6.688, 18.886], [2.273, 2.627, 22.598], [0.533, 5.027, 24.613], [9.275, 7.881, 22.598], [5.782, 0.104, 22.786], [2.312, 4.154, 18.814], [4.21, 6.438, 17.394], [7.448, 6.828, 20.802], [2.324, 2.817, 20.518], [7.588, 3.976, 20.249], [2.173, 6.72, 19.1], [5.782, 9.132, 24.176], [5.776, 2.631, 22.595], [8.897, 2.339, 17.195], [7.528, 5.032, 24.613], [9.285, 2.913, 20.532], [5.977, 1.541, 18.906], [0.523, 2.585, 24.554], [9.277, 3.882, 24.188], [3.89, 5.435, 19.23], [5.782, 5.352, 22.794], [3.985, 1.529, 20.842], [7.53, 6.47, 23.083], [4.362, 6.688, 20.736], [3.967, 9.202, 20.517], [2.284, 9.129, 24.176], [0.534, 6.464, 23.081], [9.243, 8.044, 20.452], [3.986, 4.036, 20.768], [2.289, 7.876, 22.591], [7.522, 2.589, 24.556], [4.037, 7.838, 24.549], [9.281, 5.355, 22.801], [2.14, 8.262, 20.454], [4.03, 1.218, 23.076], [7.454, 0.178, 19.256], [0.484, 6.752, 20.964], [5.376, 4.178, 18.659], [0.537, 1.481, 20.936], [0.538, 7.835, 24.548], [7.56, 3.696, 16.744], [2.282, 5.349, 22.791], [9.281, 9.134, 24.181], [2.657, 2.51, 15.896], [0.524, 4.062, 20.758], [0.531, 10.276, 24.607], [1.363, 3.047, 17.194], [5.818, 8.25, 20.551], [1.889, 9.388, 18.729], [2.278, 0.101, 22.787], [0.529, 1.217, 23.081], [2.279, 3.881, 24.184], [0.157, 0.909, 17.137], [5.783, 7.88, 22.591], [5.384, 3.546, 16.401], [1.649, 1.629, 14.094], [9.255, 9.436, 18.78], [1.92, 1.726, 18.801], [2.17, 7.269, 16.72], [7.456, 5.545, 18.664], [9.12, 1.474, 19.126], [4.031, 0.108, 18.663], [4.892, 3.262, 11.458], [9.366, 9.62, 16.531], [9.675, 5.283, 15.408], [2.442, 10.123, 13.946], [7.833, 0.6, 17.022], [1.01, 5.21, 16.941], [10.235, 3.067, 15.822], [5.55, 7.532, 15.928]]}, "structure_after_r2SCAN": {"cell_angstrom": [10.5, 10.5, 30.0], "elements": "O O O O O O Si O O O O Si O Si O O O O O O Si Si O O O Si O O Si Si O O Si O O O Si Si O O O Si O Si O Si O O O O O Si Si Si O O Si Si O Si O Si O Si O O O Si O O O Si O O O Hf O O O Hf Hf Hf O O O Hf Hf O O O O O O O O O O O Hf O O Hf O Hf O Hf O O Hf Hf O O Hf O O Hf Hf Hf O O O O O Hf Hf Hf O O O O O O Hf O O O Hf Hf O O Hf Hf O O Pb Pb O O Pb Pb O Pb O Pb Pb O O O O Pb", "tags": "1000110101101101010001000110101111010011010010111001100011011011001000101211222212112122121222211111122121122121211221122221211112122112111222121111111111111111", "positions_angstrom": [[10.114, 2.804, 11.661], [0.661, 9.747, 8.362], [6.392, 0.08, 6.098], [7.056, 6.276, 7.987], [9.062, 0.422, 11.768], [6.683, 4.312, 9.894], [3.548, 4.322, 8.609], [9.798, 8.394, 12.402], [1.014, 5.761, 5.74], [1.785, 7.846, 12.884], [5.879, 7.363, 12.958], [2.032, 4.522, 6.039], [3.974, 5.445, 12.546], [7.058, 8.898, 9.99], [0.21, 8.219, 6.244], [8.674, 1.933, 9.6], [8.786, 9.761, 7.087], [3.574, 5.178, 9.979], [6.623, 9.384, 8.512], [3.448, 2.837, 9.257], [7.683, 5.137, 8.918], [5.516, 8.33, 11.7], [4.848, 4.446, 7.64], [6.923, 8.059, 6.162], [3.56, 4.6, 5.387], [10.396, 5.834, 9.65], [6.571, 4.895, 12.556], [0.083, 6.417, 8.151], [1.431, 0.094, 9.549], [8.781, 2.547, 8.112], [6.125, 7.566, 10.346], [2.196, 3.54, 11.616], [2.982, 8.902, 13.205], [3.996, 8.777, 11.9], [0.452, 0.403, 5.984], [1.111, 1.677, 9.894], [10.4, 6.648, 6.541], [6.131, 1.59, 6.665], [0.511, 4.317, 9.735], [5.331, 5.636, 14.849], [1.228, 3.154, 5.59], [0.912, 3.089, 10.703], [7.602, 1.926, 7.224], [0.953, 1.858, 6.551], [0.601, 6.781, 10.743], [5.069, 4.354, 6.033], [8.794, 5.784, 9.926], [6.455, 9.659, 11.343], [7.451, 2.567, 11.795], [2.431, 1.623, 7.16], [10.278, 2.245, 7.605], [9.702, 9.51, 11.243], [8.812, 1.923, 11.214], [3.51, 1.493, 8.352], [5.62, 2.829, 5.713], [5.017, 1.381, 7.818], [5.41, 5.813, 13.271], [6.422, 3.762, 11.409], [8.871, 6.285, 6.055], [3.611, 4.345, 11.408], [0.757, 9.811, 10.805], [7.275, 6.494, 6.396], [3.65, 8.324, 14.575], [0.436, 7.172, 12.335], [2.263, 4.556, 7.651], [8.531, 4.134, 7.98], [8.686, 8.947, 10.081], [10.399, 9.663, 6.917], [6.222, 5.468, 5.641], [3.064, 0.186, 9.162], [10.518, 5.906, 13.182], [7.186, 9.444, 6.977], [5.56, 9.44, 18.001], [3.478, 10.57, 23.868], [7.015, 9.634, 20.088], [0.001, 5.74, 18.558], [8.714, 2.923, 21.867], [6.974, 8.13, 23.823], [6.98, 10.572, 23.871], [5.225, 4.171, 23.451], [5.217, 3.123, 19.69], [6.976, 1.512, 22.346], [9.463, 3.949, 17.796], [6.923, 1.791, 20.238], [3.475, 2.877, 23.818], [-0.069, 0.468, 18.458], [3.48, 6.757, 22.345], [8.727, 0.393, 22.057], [-0.123, 9.581, 20.008], [3.474, 5.32, 23.876], [8.953, 6.93, 18.159], [1.72, 2.917, 21.865], [-0.02, 5.317, 23.88], [8.722, 8.171, 21.865], [5.229, 0.394, 22.053], [1.825, 4.466, 18.179], [3.88, 7.038, 17.092], [6.883, 7.103, 20.069], [1.781, 3.084, 19.8], [7.08, 4.222, 19.496], [1.65, 6.987, 18.441], [5.229, 9.422, 23.443], [5.223, 2.92, 21.862], [8.505, 2.486, 16.464], [6.975, 5.322, 23.88], [8.796, 3.168, 19.797], [5.438, 1.831, 18.149], [-0.03, 2.875, 23.821], [8.724, 4.172, 23.455], [3.38, 5.73, 18.621], [5.228, 5.641, 22.061], [3.429, 1.795, 20.074], [6.977, 6.76, 22.35], [3.749, 6.99, 20.138], [3.437, 9.495, 19.768], [1.73, 9.419, 23.443], [-0.019, 6.754, 22.348], [8.669, 8.293, 19.719], [3.48, 4.302, 20.113], [1.736, 8.166, 21.858], [6.969, 2.878, 23.823], [3.484, 8.127, 23.816], [8.728, 5.644, 22.068], [1.622, 8.54, 19.76], [3.476, 1.508, 22.343], [6.913, 0.452, 18.52], [-0.08, 7.045, 20.243], [4.814, 4.428, 17.952], [0.003, 1.745, 20.194], [-0.015, 8.125, 23.815], [7.126, 3.825, 16.238], [1.728, 5.639, 22.058], [8.728, 9.423, 23.448], [2.217, 2.808, 15.291], [-0.015, 4.35, 20.07], [-0.022, 10.566, 23.874], [0.932, 3.508, 16.527], [5.276, 8.508, 19.818], [1.376, 9.621, 17.97], [1.725, 0.391, 22.054], [-0.024, 1.507, 22.348], [1.726, 4.17, 23.451], [-0.384, 0.898, 16.297], [5.229, 8.169, 21.858], [4.986, 3.394, 15.882], [1.032, 1.431, 13.981], [8.683, 9.663, 18.066], [1.306, 2.033, 18.038], [1.847, 7.729, 16.149], [6.924, 5.676, 17.828], [8.628, 1.7, 18.383], [3.481, 0.407, 17.928], [4.867, 3.291, 11.458], [8.704, 9.698, 15.8], [9.233, 5.553, 14.883], [2.513, 10.398, 13.444], [7.302, 0.826, 16.299], [0.541, 5.583, 16.334], [9.836, 3.343, 15.174], [5.438, 7.88, 15.77]]}, "run_times": ["melt and quench of 2 cells with the learned potential PET-MAD, 64 runs (160 atoms): 1,930 to 5,071 s each on 4 vCPUs (AMD EPYC, Intel Xeon).", "r²SCAN relaxation, 128 runs (160 atoms): 90 to 915 s each on 16 vCPUs (AMD EPYC, Intel Xeon).", "HSE06 single point, 4 runs (160 atoms): 415 to 471 s each on 16 vCPUs (AMD EPYC)."]}